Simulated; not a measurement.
{"fragment": "Rh(PF3)", "formula": "RhPF3", "covered_by": "Si*, 24 in the cell, or 15.2 a nm²", "face": "MnP-type RhSi(011)", "about": "Part of a network of reactions for the thermal atomic layer deposition of RhSi on itself. The slab was cut from the crystal at rev-vdW-DF2's lattice (a = 5.570, b = 3.107, c = 6.393 Å), and is 7.0 Å thick, with its lowest 50% of atoms held and Si outermost. In rev-vdW-DF2 it had the lowest surface energy of 38 endings of 9 low-index faces that aren't polar, each in its smallest cell, at chemical potentials midway between those of the film's equilibria with its two neighbouring solids. In rev-vdW-DF2's tests of this slab with Cl, CO and an adatom, a finer k-mesh than the energies' moved an energy of adsorption by up to 0.02 eV (1.2%), and more held layers by 0.05 eV (3.8%), where the percentages are of those energies' mean size. The film is taken to be this form of the crystal, though it may grow in another, or be amorphous.", "method": "Plane-wave PAW DFT in our DFT code. rev-vdW-DF2 made the structures and vibrations, from starts that learned potentials proposed, and r²SCAN+rVV10, optB88-vdW and RPBE are single points on those structures. optB88-vdW is close kin to rev-vdW-DF2, so their agreement shows little. RPBE has no dispersion, so it binds large fragments too weakly, to the slab and to each other. A star marks what is adsorbed. Energies are electronic, with no zero-point energy unless they say so. PET-MAD ran with D3 dispersion. The slab is Rh48Si48, with its lowest 48 atoms held, in a cell of 1.58 nm² by 25 Å, with a dipole correction. Its k-mesh is 2×2 shifted for structures and 2×2 shifted for energies, which are extrapolated from a Gaussian smearing of 0.2 eV. Each energy had a search for lower electronic states. rev-vdW-DF2's also tested for a magnet, and the other methods have spin only where it found one. In a bond or a structure the slab's atoms are marked (s) and the layer's (l), and z is from the slab's highest atom under the layer alone. Atoms count as bonded within 1.22 times the sum of their covalent radii plus 0.1 Å, and hollows of different stacking aren't told apart. Wavenumbers are with the slab held still, so by the reduced mass the stretch of a bond to one of its atoms is too low, by up to about half where that atom is much the lighter. The layer is held still too, so the stretch of a heavy atom's bond to one of its light atoms can be several times too low. The layer serves as the surface. Its atoms stay near their places in the lowest arrangement found in which all touch the slab, and none of the slab's moves by over about 1.8 Å. Each energy is taken against that layer alone. Whatever the equation names is added to the whole layer. Whether such a layer would form, or last at a process's temperature, isn't tested here.", "the_layer_alone_in_rev-vdW-DF2": {"copies_by_their_bonds": {"Si to 2 Rh and 1 Si": 8, "Si to 1 Si": 7, "Si to 1 Rh and 1 Si": 5, "Si to 1 Rh and 2 Si": 4}, "contacts_of_bonding_length_between_copies": {"Si–Si": 34}}, "known_errors": ["Against 9 binding energies of H, O and small molecules on Ru, Rh and Ir, derived from measurements, the mean absolute error was 0.33 eV (29% of the mean size) in rev-vdW-DF2, 0.49 (43%) in r²SCAN+rVV10, 0.33 (29%) in optB88-vdW and 0.29 (25%) in RPBE. In rev-vdW-DF2, all of them were too strong. RPBE's error is mostly that of NH₃ and two alkanes, which it binds too weakly or not at all. In rev-vdW-DF2, 7 differences between them of over 0.2 eV (0.61 on average) were 25% off, and 100% had the right sign. So rev-vdW-DF2 missed our pass mark (0.2 eV and 25%, with differences under 50% off and 85% right in sign). Trends between faces are barely tested. No measured case had a halogen, a precursor or a large ligand, or was on Mo or a compound.", "In all 26 whole reactions that were checked against tabulated enthalpies (of metal halides, carbonyls and RuO₄), all four methods put the way from the gaseous precursor to the film too far uphill, by a mean 1.6 to 1.9 eV a molecule (47% to 57% of the mean size). Their spread doesn't show this error, and how it's shared among the steps is unknown.", "That check is of clean faces. Among spectators only two values were checked, water's binding among O on Ru and CO's barrier to burning among O on Rh (with 0.44 of a layer, against the measured 0.5), and the mean absolute error was 0.18 eV (20% of the mean size) in rev-vdW-DF2, 0.33 (37%) in r²SCAN+rVV10, 0.18 (21%) in optB88-vdW and 0.27 (30%) in RPBE. These are too few for a pass.", "A lower arrangement may exist. A fragment that is no step's reactant has seldom had such a start.", "Of 161 random states and tops on covered faces, a search twice as long from another seed found one lower by over 0.1 eV for 29 (18%), by 1.12 eV at most, and only a higher one for 25. It found one for 1 of the 2 that had none.", "In 14 random cases with no spin in the narrower cells, VASP's r²SCAN+rVV10 gave the saddles' heights over their two ends within 0.008 eV of this program's on average (1.0% of their mean size), and 0.04 eV at worst."], "search": "The learned potential PET-MAD relaxed 112 starts, and then 96 changes to the lowest. Another learned potential relaxed the lowest again, with more starts. DFT relaxed 5 of the proposed structures.", "reaction": "Rh(solid) + 3 HF(g) + PH3(g) → Rh(PF3)* + 3 H2(g)", "its_energy_eV": {"covered": {"rev-vdW-DF2": -3.75, "r²SCAN+rVV10": -4.18, "optB88-vdW": -3.89, "RPBE": -2.97, "range": "1.21 eV, 33% of their mean size (0.43 eV without RPBE)", "signs": "agree"}, "clean": {"rev-vdW-DF2": -2.56, "r²SCAN+rVV10": -2.84, "optB88-vdW": -2.75, "RPBE": -1.81}}, "rise_from_the_clean_face_eV": {"rev-vdW-DF2": -1.19, "r²SCAN+rVV10": -1.34, "optB88-vdW": -1.14, "RPBE": -1.16, "range": "0.20 eV, 17% of their mean size (0.20 eV without RPBE)", "signs": "agree"}, "in_rev-vdW-DF2": {"bonded": "Rh to 5 Si", "bonded_on_the_clean_face": "Rh to 4 Rh and 2 Si", "bonds_to_the_slab_Å": {"Rh1–Si(l)": [2.32, 2.33, 2.37, 2.47], "Rh1–Si(s)": [2.5]}, "own_bonds_Å": {"Rh1–P3": 2.22, "F2–P3": 1.59, "P3–F4": 1.58, "P3–F5": 1.58}, "bader_charge_e": -0.97, "bader_charges_e": {"Rh1": -0.95, "F2": -0.8, "P3": 2.37, "F4": -0.8, "F5": -0.79}, "work_function_eV": {"the_layer_alone": 4.76, "with_it": 4.99}, "wavenumbers_cm-1": "16 28 38 118 145 159 207 225 258 342 345 479 788 811 817", "structure_Å": "Rh1 0.00 0.00 2.38; F2 -1.91 1.26 4.77; P3 -0.53 0.55 4.47; F4 0.40 1.59 5.23; F5 -0.60 -0.54 5.61; Si(s) 0.94 0.00 0.06; Si(l) -1.94 0.09 1.08; Si(l) -1.06 -2.16 1.83; Si(l) 0.14 2.18 1.46; Si(l) 2.08 -1.03 2.32"}, "run_times": ["a search for a fragment's layers with the learned potential PET-MAD (132 atoms): 6,828 s on 16 vCPUs (AMD EPYC).", "anneals by molecular dynamics, and relaxations with a learned potential, and not DFT (120 atoms): 67 s on one shared H100.", "relaxations with a learned potential, and not DFT, 2 runs (120 to 125 atoms): 1 to 18 s each on one shared H100.", "rev-vdW-DF2 relaxation of a slab in our DFT code, 10 runs (120 to 125 atoms): 104 to 486 s each on 16 vCPUs (AMD EPYC, Intel Xeon).", "rev-vdW-DF2 single point on a slab in our DFT code, with a search for lower electronic states, 4 runs (120 to 125 atoms): 62 to 411 s each on 16 vCPUs (AMD EPYC, Intel Xeon).", "a search for a fragment's poses with the learned potential PET-MAD (125 atoms): 1,195 s on 16 vCPUs (Intel Xeon).", "r²SCAN+rVV10 single point on a slab in our DFT code, with a search for lower electronic states, 2 runs (120 to 125 atoms): 136 to 273 s each on 16 vCPUs (AMD EPYC).", "optB88-vdW single point on a slab in our DFT code, with a search for lower electronic states, 2 runs (120 to 125 atoms): 39 to 83 s each on 16 vCPUs (AMD EPYC, Intel Xeon).", "RPBE single point on a slab in our DFT code, with a search for lower electronic states, 2 runs (120 to 125 atoms): 42 to 67 s each on 16 vCPUs (Intel Xeon).", "rev-vdW-DF2 force constants of an adsorbate by finite differences in our DFT code (125 atoms): 2,176 s on 16 vCPUs (Intel Xeon)."]}